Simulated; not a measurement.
{"formula": "Pd2Pt", "space_group": "I4/mmm", "property": "plasma frequency and Fermi velocity", "method": {"name": "r²SCAN", "program": "The DFT code and BoltzTraP2 26.3.1", "known_error": "In our tests on 28 metals, its plasma frequencies missed the measured ones by 13% in the median and were mostly too high, most of all in the magnets Fe and FeSn, at 1.7 and 2.6 times the measured."}, "notes": ["BoltzTraP2 interpolated the bands from 387 irreducible k-points. The sums over the Fermi surface are at 300 K, without spin–orbit coupling. The plasma frequency is Drude's, unscreened. All electrons are taken to have one mean free path λ, which isn't calculated. Correlations that make electrons heavier are left out.", "These are the figures of the magnetic order that is given, and can change much with that order.", "The remaining notes are on the crystal's structure and ground state.", "The magnetic orders were compared without spin–orbit coupling, which is strong on Pt, and can change which is lowest."], "caution": "The crystal's structure or ground state is in some doubt; see the notes after the results.", "values": {"plasma_frequency_eV": 7.07, "rms_fermi_velocity_1e5_m_per_s": 4.58, "resistivity_times_mean_free_path_1e-16_ohm_m2": 5.52, "lowest_plasma_frequency_eV": 6.85, "highest_plasma_frequency_eV": 7.17, "resistivity_times_mean_free_path_along_best_axis_1e-16_ohm_m2": 5.32, "resistivity_times_mean_free_path_along_worst_axis_1e-16_ohm_m2": 6.0, "spin_polarisation_of_current_percent": -10}, "structure": {"cell": {"a": 2.763, "c": 11.838}, "sites": [["Pd", "4e", 0, 0, 0.3333], ["Pt", "2a", 0, 0, 0]], "relaxed_in": "r²SCAN", "starting_structure": "a calculated one from the Alexandria database"}, "ground_state": {"method": "r²SCAN", "program": "dft", "energy_above_hull_meV_per_atom": 12, "magnetic_order": "ferromagnetic"}, "notes_on_the_results": {"notes": ["The plasma frequency is 7.17 eV in the ab plane and 6.85 along c, with a root mean square of 7.07.", "The resistivity times λ is 5.32 × 10⁻¹⁶ Ω m² in the ab plane and 6.00 along c, with a harmonic mean of 5.52.", "The mean plasma frequency is 4.75 eV for the majority spin and 5.23 eV for the minority spin, which add in squares. In these sums the two spins have 0.26 and 1.11 states per eV and atom, with root-mean-square velocities of 7.06 and 3.77 × 10⁵ m/s. With one relaxation time, the current's spin polarisation is 10%, in favour of the minority spin.", "The remaining notes are on the crystal's structure and ground state.", "DFT often gives a metal weak moments that the real one lacks, so this one's may not be real.", "Spin–orbit coupling takes the ground state's largest spin moment from 0.43 to 0.27 μB."]}, "run_times": {"this_property": ["r²SCAN single point with band energies, 3 runs (3 atoms, 4,608 k-points, spin-polarised): from 20 s (bands at 320 k-points) to 22 s (bands at 387 k-points) on 4 vCPUs (AMD EPYC), summing to 64 s.", "BoltzTraP2, band interpolation and Boltzmann transport, 2 runs (3 atoms): 33 s (16 bands, 157 irreducible k-points) and 36 s (17 bands, 387 irreducible k-points) on 4 vCPUs (Intel Xeon).", "Together these used 8.9 vCPU-minutes."]}}